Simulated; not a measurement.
{"formula": "Ba3CaTi2O8", "space_group": "P-3m1", "property": "dielectric response", "method": {"name": "r²SCAN perturbation theory, at 0 K", "program": "dft"}, "notes": ["The indices and the reflectance, at normal incidence, hold well below the gap and above the vibrations, and the polarisability is by Clausius and Mossotti's relation. A single permittivity is a mean over directions, and the single index and the reflectance follow from the mean electronic permittivity. The principal indices are listed lowest first, and the birefringence is their spread.", "Tensors have x along a and y in the plane of a and b, and a Born tensor is that of the atom at its site's listed position, with a row for each direction of the field. An element's sites are numbered in the structure's order.", "The listed frequencies are harmonic, at Γ and transverse, with each degenerate set given once, and a negative one is imaginary. Stability away from Γ wasn't calculated.", "The remaining notes are on the crystal's structure and ground state.", "In a wide-gap oxide of Ti, V, Nb, Ta, Mo or W, the gap in r²SCAN is typically 0 to 15% below the measured edge of absorption, by our tests."], "caution": "Some of these results are doubtful; see the notes after them.", "structure": {"cell": {"a": 5.973, "c": 7.56}, "sites": [["Ba", "1a", 0, 0, 0], ["Ba", "2d", "1/3", "2/3", 0.3462], ["Ca", "1b", 0, 0, 0.5], ["Ti", "2d", "1/3", "2/3", 0.79], ["O", "2d", "1/3", "2/3", 0.0252], ["O", "6i", 0.1717, 0.8283, 0.6937]], "relaxed_in": "r²SCAN", "starting_structure": "a calculated one from the Alexandria database"}, "values": {"static_permittivity": null, "electronic_permittivity": 3.68, "ionic_permittivity": null, "refractive_index": 1.92, "principal_refractive_indices": [1.882, 1.882, 1.987], "birefringence": 0.104, "reflectance_below_the_gap": 0.099, "electronic_polarisability_Å3_per_formula_unit": 26.3, "static_permittivity_tensor": null, "electronic_permittivity_tensor": [[3.54, 0, 0], [0, 3.54, 0], [0, 0, 3.95]], "born_charges_e": [{"site": "Ba1", "mean": 2.68, "tensor": [[2.72, 0, 0], [0, 2.72, 0], [0, 0, 2.62]]}, {"site": "Ba2", "mean": 2.78, "tensor": [[2.46, 0, 0], [0, 2.46, 0], [0, 0, 3.41]]}, {"site": "Ca", "mean": 2.88, "tensor": [[2.78, 0, 0], [0, 2.78, 0], [0, 0, 3.07]]}, {"site": "Ti", "mean": 3.4, "tensor": [[3.13, 0, 0], [0, 3.13, 0], [0, 0, 3.96]]}, {"site": "O1", "mean": -2.23, "tensor": [[-1.24, 0, 0], [0, -1.24, 0], [0, 0, -4.21]]}, {"site": "O2", "mean": -2.24, "tensor": [[-2.69, 0.57, -0.53], [0.57, -2.04, 0.31], [-0.56, 0.32, -2.0]]}], "infrared_active_frequencies_cm-1": [-79, 77, 92, 96, 159, 240, 292, 294, 336, 362, 695, 750, 817], "permittivity_that_each_adds": null, "other_optical_frequencies_cm-1": [-31, 49, 71, 76, 103, 148, 231, 289, 345, 395, 694, 769, 814], "highest_polar_longitudinal_frequency_cm-1": 896}, "ground_state": {"method": "r²SCAN", "program": "dft", "energy_above_hull_meV_per_atom": 9, "magnetic_order": "none"}, "notes_on_the_results": {"notes": ["The static permittivity is too unsure to count as a result. A vibration at Γ is imaginary, at 79i cm⁻¹, so in r²SCAN the crystal would distort, unless zero-point motion or heat holds it. The ions' response holds only at a minimum. Moving the atoms along the vibration at 79i cm⁻¹ would lower the space group to Cm or C2, or further, depending on how its components are combined. From the electrons and the real vibrations alone, the static permittivity would be 21.6 in the plane of a and b and 14.2 along c, with a mean of 19.2. That leaves out a polar vibration that came out imaginary or at zero, so a real crystal's value may be far higher for a field along that vibration's dipole.", "The lowest optical vibration's kinetic energy is 71% O and 28% Ba, and the highest one's 93% O.", "By site, the lowest vibration's kinetic energy is 61% O1 and 27% Ba1.", "The structure's symmetry forbids piezoelectricity."], "on_the_method": {"known_error": "In our tests against measurements, in r²SCAN, electronic permittivities under 5, in transition metals' compounds, were typically 10% off (4 crystals)."}}, "run_times": {"this_property": ["r²SCAN DFPT Γ-point phonons, permittivity and Born charges with their ground state (14 atoms, 36 k-points, further k-points of its own for the field's response): 25 s on 16 vCPUs (AMD EPYC)."]}}